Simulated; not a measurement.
{"formula": "Ga2O3", "space_group": "C2/m", "property": "a dopant's or impurity's charge states, levels and formation energy", "of": {"defect": "B on O's site", "site": ["O", "4i", 0.1642, 0, 0.6091]}, "series": ["Guests on O's site in Ga2O3 (C2/m)", "B on O's site in different crystals"], "results": {"r²SCAN": {"method": {"name": "r²SCAN supercell at one k-point, searched from several starting structures in PBEsol, corrected for its size, and set against HSE06's band edges", "program": "VASP 6.6.1 for the supercells and the alignment of the band edges, and our DFT code for the host's permittivities, gap in HSE06 and competing phases, with our own scripts for the search, the relaxations and the size correction", "known_error": "As it's run here, against 16 measured levels of s and p elements on a site (12 in Si or Ge), this method was 0.09 eV off on average, or 7% of the gap (34% at worst), where guessing mid-gap is 31% off. That passed our mark. It gave no value for 2 more. The tests of the method as it's run here weren't blind: the calculation, and our rules for which values count, were refined after results on those cases had been seen, though nothing was fitted to them. Formation energies were checked only for 8 interstitial 3d metals in Si, and were 0.43 eV (16%) from measured ones on average, and mostly too low.", "formation_energies": "They are VASP's, and aren't shifted to our DFT code's, since no repeat in that code gave one. Only one of the host's elements is set by our DFT code's formation energy of the host. VASP's PAW files here are lighter, and on 247 binary compounds such files' formation energies differed from our DFT code's by 2% on average, but by up to 0.6 eV an ion in oxides."}, "values": {"stable_charges": null, "transition_levels": null, "formation_energy_with_fermi_level_at_valence_band_top_eV": null, "formation_energy_with_fermi_level_in_mid_gap_eV": null}}, "HSE06": {"method": {"name": "HSE06 supercell at one k-point, with the atoms relaxed from where r²SCAN left them after a search in PBEsol, and corrected for its size", "program": "Our DFT code, after the semilocal runs in VASP 6.6.1, with our own scripts for the search, the relaxations and the size correction", "known_error": "As it's run here, against 18 measured levels of s and p elements on a site (13 in Si or Ge), this method was 0.08 eV off on average, or 9% of the gap (36% at worst), and mostly too high, where guessing mid-gap is 32% off. That passed our mark. The tests of the method as it's run here weren't blind: the calculation, and our rules for which values count, were refined after results on those cases had been seen, though nothing was fitted to them."}, "values": {"stable_charges": null, "transition_levels": null}}, "DD-RSH-CAM": {"method": {"name": "DD-RSH-CAM supercell at one k-point, with the atoms relaxed from where r²SCAN left them after a search in PBEsol, and corrected for its size", "program": "Our DFT code, after the semilocal runs in VASP 6.6.1, with our own scripts for the search, the relaxations and the size correction", "known_error": "As it's run here, against 16 measured levels of s and p elements on a site (13 in Si or Ge), this method was 0.10 eV off on average, or 10% of the gap (42% at worst), and mostly too high, where guessing mid-gap is 31% off. That passed our mark. It gave no value for 2 more. The tests of the method as it's run here weren't blind: the calculation, and our rules for which values count, were refined after results on those cases had been seen, though nothing was fitted to them."}, "values": {"stable_charges": null, "transition_levels": null}}}, "explaining_quantities": {"about": "These are for the first supercell, and the charges that came out stable, except those whose energy is only an estimate. Each functional relaxes from the last one's structure, and stops once it's predicted to gain under 8 meV more (16 in r²SCAN, after its first step), so distances may be a few hundredths of an Å off its own minimum, or still the last one's. One k-point can split bonds that should be equal, by as much as 6% for a soft centre in a narrow gap, and so a splitting of that size doesn't show a real distortion. A guest's move off its site may be false too. Orbitals are Kohn–Sham ones at the supercell's one k-point, which misses the band edges, and count from that functional's own valence-band top with no correction for the cell's charge, so they aren't transition levels. The nearest atoms needn't all be bonded.", "host_band_edges_on_r²SCAN's_structure_with_the_mean_potentials_aligned": {"r²SCAN": {"valence_band_top_eV": 0.0, "conduction_band_bottom_eV": 3.0}, "HSE06": {"valence_band_top_eV": -0.86, "conduction_band_bottom_eV": 3.34}}, "r²SCAN": {"moments_and_shares": "within VASP's atomic spheres", "nearest_atoms_of_the_replaced_atom_Å": {"Ga": [1.84, 1.95, 1.95]}, "by_charge": {"+5": {"is_settled": false, "nearest_atoms_Å": {"O": [1.47, 1.47, 1.52, 1.57]}, "guest_off_its_site_Å": 3.45, "largest_move_of_a_host_atom_Å": 1.25, "the_cell's_moment_μB": 0, "highest_filled_orbital": {"eV": 0.02, "percent_on_the_guest": 0}, "lowest_empty_orbital": {"percent_on_the_guest": 0}}, "+3": {"is_settled": false, "nearest_atoms_Å": {"O": [1.47, 1.49, 1.53]}, "guest_off_its_site_Å": 1.79, "largest_move_of_a_host_atom_Å": 0.81, "the_cell's_moment_μB": 0, "highest_filled_orbital": {"eV": 0.98, "percent_on_the_guest": 12}, "lowest_empty_orbital": {"eV": 3.73, "percent_on_the_guest": 2}}, "+2": {"is_settled": false, "nearest_atoms_Å": {"O": [1.44, 1.53, 1.53]}, "guest_off_its_site_Å": 2.09, "largest_move_of_a_host_atom_Å": 0.72, "the_cell's_moment_μB": 1, "moment_on_the_guest_μB": 0.17, "highest_filled_orbital": {"eV": 2.56, "percent_on_the_guest": 16}, "lowest_empty_orbital": {"percent_on_the_guest": 13}}, "+1": {"is_settled": false, "nearest_atoms_Å": {"O": [1.55, 1.59], "Ga": [2.05]}, "guest_off_its_site_Å": 1.68, "largest_move_of_a_host_atom_Å": 0.4, "the_cell's_moment_μB": 0, "highest_filled_orbital": {"eV": 2.44, "percent_on_the_guest": 20}, "lowest_empty_orbital": {"eV": 3.83, "percent_on_the_guest": 2}}, "0": {"is_settled": false, "nearest_atoms_Å": {"O": [1.55], "Ga": [1.97, 2.09]}, "guest_off_its_site_Å": 0.69, "largest_move_of_a_host_atom_Å": 0.91, "the_cell's_moment_μB": 1, "moment_on_the_guest_μB": 0.24, "highest_filled_orbital": {"eV": 2.46, "percent_on_the_guest": 29}, "lowest_empty_orbital": {"eV": 3.75, "percent_on_the_guest": 16}}, "-2": {"is_settled": false, "nearest_atoms_Å": {"Ga": [1.95, 2.02, 2.02]}, "guest_off_its_site_Å": 0.4, "largest_move_of_a_host_atom_Å": 0.26, "the_cell's_moment_μB": 1, "moment_on_the_guest_μB": 0.27, "highest_filled_orbital": {"eV": 2.3, "percent_on_the_guest": 34}, "lowest_empty_orbital": {"eV": 3.67, "percent_on_the_guest": 14}}}}, "HSE06": {"moments_and_shares": "Hirshfeld's and Voronoi's, in our DFT code", "nearest_atoms_of_the_replaced_atom_Å": {"Ga": [1.83, 1.94, 1.94]}, "by_charge": {"+5": {"is_settled": false, "nearest_atoms_Å": {"O": [1.47, 1.48, 1.49, 1.55]}, "guest_off_its_site_Å": 3.44, "largest_move_of_a_host_atom_Å": 1.18, "the_cell's_moment_μB": 0, "highest_filled_orbital": {"eV": 0.02, "percent_on_the_guest": 0}, "lowest_empty_orbital": {"eV": 4.85, "percent_on_the_guest": 0}}, "+3": {"is_settled": false, "nearest_atoms_Å": {"O": [1.46, 1.48, 1.5]}, "guest_off_its_site_Å": 1.79, "largest_move_of_a_host_atom_Å": 0.88, "the_cell's_moment_μB": 0, "highest_filled_orbital": {"eV": 1.55, "percent_on_the_guest": 22}, "lowest_empty_orbital": {"eV": 4.97, "percent_on_the_guest": 2}}, "+1": {"is_settled": false, "nearest_atoms_Å": {"O": [1.54, 1.54], "Ga": [2.06]}, "guest_off_its_site_Å": 1.71, "largest_move_of_a_host_atom_Å": 0.46, "the_cell's_moment_μB": 0, "highest_filled_orbital": {"eV": 2.99, "percent_on_the_guest": 29}, "lowest_empty_orbital": {"eV": 5.07, "percent_on_the_guest": 2}}, "0": {"is_settled": false, "nearest_atoms_Å": {"O": [1.48], "Ga": [1.97, 2.1]}, "guest_off_its_site_Å": 0.73, "largest_move_of_a_host_atom_Å": 0.98, "the_cell's_moment_μB": 1, "moment_on_the_guest_μB": 0.33, "highest_filled_orbital": {"eV": 3.09, "percent_on_the_guest": 38}, "lowest_empty_orbital": {"eV": 4.95, "percent_on_the_guest": 24}}, "-1": {"is_settled": false, "nearest_atoms_Å": {"O": [1.59], "Ga": [1.96, 2.04]}, "guest_off_its_site_Å": 0.71, "largest_move_of_a_host_atom_Å": 0.89, "the_cell's_moment_μB": 0, "highest_filled_orbital": {"eV": 3.13, "percent_on_the_guest": 34}, "lowest_empty_orbital": {"eV": 5.15, "percent_on_the_guest": 2}}}}, "DD-RSH-CAM": {"moments_and_shares": "Hirshfeld's and Voronoi's, in our DFT code", "nearest_atoms_of_the_replaced_atom_Å": {"Ga": [1.83, 1.94, 1.94]}, "by_charge": {"+5": {"is_settled": false, "nearest_atoms_Å": {"O": [1.48, 1.48, 1.49, 1.51]}, "guest_off_its_site_Å": 3.42, "largest_move_of_a_host_atom_Å": 1.15, "the_cell's_moment_μB": 0, "highest_filled_orbital": {"eV": 0.01, "percent_on_the_guest": 0}, "lowest_empty_orbital": {"eV": 6.38, "percent_on_the_guest": 0}}, "+3": {"is_settled": false, "nearest_atoms_Å": {"O": [1.44, 1.47, 1.5]}, "guest_off_its_site_Å": 1.82, "largest_move_of_a_host_atom_Å": 0.9, "the_cell's_moment_μB": 0, "highest_filled_orbital": {"eV": 2.21, "percent_on_the_guest": 24}, "lowest_empty_orbital": {"eV": 6.52, "percent_on_the_guest": 2}}, "+1": {"is_settled": false, "nearest_atoms_Å": {"O": [1.52, 1.53], "Ga": [2.09]}, "guest_off_its_site_Å": 1.75, "largest_move_of_a_host_atom_Å": 0.5, "the_cell's_moment_μB": 0, "highest_filled_orbital": {"eV": 3.71, "percent_on_the_guest": 29}, "lowest_empty_orbital": {"eV": 6.64, "percent_on_the_guest": 2}}, "0": {"is_settled": false, "nearest_atoms_Å": {"O": [1.47], "Ga": [1.99, 2.13]}, "guest_off_its_site_Å": 0.79, "largest_move_of_a_host_atom_Å": 1.01, "the_cell's_moment_μB": 1, "moment_on_the_guest_μB": 0.34, "highest_filled_orbital": {"eV": 3.74, "percent_on_the_guest": 40}, "lowest_empty_orbital": {"eV": 6.61, "percent_on_the_guest": 13}}, "-2": {"is_settled": false, "nearest_atoms_Å": {"Ga": [1.97, 2.03, 2.04]}, "guest_off_its_site_Å": 0.41, "largest_move_of_a_host_atom_Å": 0.25, "the_cell's_moment_μB": 1, "moment_on_the_guest_μB": 0.42, "highest_filled_orbital": {"eV": 3.54, "percent_on_the_guest": 48}, "lowest_empty_orbital": {"eV": 6.47, "percent_on_the_guest": 20}}, "-3": {"is_settled": false, "nearest_atoms_Å": {"Ga": [2.01, 2.08, 2.08, 2.34, 2.38]}, "guest_off_its_site_Å": 0.69, "largest_move_of_a_host_atom_Å": 0.39, "the_cell's_moment_μB": 0, "highest_filled_orbital": {"eV": 3.26, "percent_on_the_guest": 37}, "lowest_empty_orbital": {"eV": 7.0, "percent_on_the_guest": 2}}}}}, "structure": {"host": {"relaxed_in": "r²SCAN", "relaxed_by": "our DFT code", "cell": {"a": 12.256, "b": 3.04, "c": 5.809, "beta": 103.81}, "sites": [["Ga", "4i", 0.0905, 0, 0.2948], ["Ga", "4i", 0.3413, 0, 0.1856], ["O", "4i", 0.1642, 0, 0.6091], ["O", "4i", 0.1733, 0, 0.0635], ["O", "4i", 0.4963, 0, 0.7562]], "starting_structure": "a measured one from the Crystallography Open Database"}, "defect_in_r²SCAN": {"supercell_vectors_Å": [[7.517, 1.52, -5.638], [-6.128, 7.599, -0.002], [4.74, 7.599, 5.643]], "the_16_nearest_atoms_from_the_guest_by_charge_Å": {"+5, not settled": [["O", -1.11, 0.02, 0.97], ["O", -0.51, -0.03, -1.38], ["O", 0.98, 1.16, 0.08], ["O", 0.92, -1.27, 0.1], ["Ga", -2.24, 0.0, -0.64], ["Ga", 1.88, -0.14, -1.37], ["Ga", 1.64, 1.39, 1.85], ["Ga", 1.6, -1.6, 1.86], ["Ga", -1.68, 1.26, 2.52], ["O", 1.64, 1.39, -2.5], ["O", 0.18, 1.42, 2.99], ["O", 1.59, -1.61, -2.52], ["O", 2.63, -0.11, 2.14], ["O", -2.91, -1.66, -0.75], ["Ga", 1.43, 2.92, -1.14], ["O", -2.97, 1.63, -0.73]], "+3, not settled": [["O", -0.81, -1.22, 0.1], ["O", 0.41, 0.23, 1.41], ["O", 1.31, -0.08, -0.8], ["Ga", -1.29, 1.38, -1.31], ["Ga", -1.55, -0.08, 1.75], ["Ga", 2.24, -0.02, 0.91], ["Ga", -1.53, -1.54, -1.64], ["O", -2.45, 0.0, -1.88], ["O", -0.07, 1.46, -2.81], ["Ga", 1.8, 1.5, -2.15], ["O", -0.08, -1.55, -2.8], ["Ga", 1.8, -1.62, -2.12], ["O", 1.44, 2.94, -0.9], ["O", -3.25, 0.0, 1.07], ["O", -1.49, 1.5, 2.83], ["O", 1.46, -3.09, -0.92]], "+2, not settled": [["O", -0.22, -0.01, -1.43], ["O", 0.86, 1.23, 0.33], ["O", 0.86, -1.23, 0.34], ["Ga", -2.05, -0.01, 0.5], ["Ga", 1.85, -0.04, -1.3], ["Ga", 1.49, 1.48, 2.11], ["Ga", 1.48, -1.48, 2.12], ["O", 1.63, 1.59, -2.24], ["O", -2.86, 1.45, -0.38], ["O", -2.86, -1.47, -0.39], ["O", 1.64, -1.64, -2.26], ["Ga", -0.35, 1.52, -2.89], ["Ga", -0.35, -1.57, -2.9], ["O", -0.5, 2.99, -1.48], ["O", -0.49, -3.02, -1.5], ["O", 3.42, -0.03, -0.38]], "+1, not settled": [["O", -0.44, 1.48, 0.15], ["O", 1.53, -0.01, -0.46], ["Ga", -0.91, -0.15, 1.84], ["Ga", -1.02, -1.25, -1.31], ["Ga", -1.2, 1.58, -1.53], ["Ga", 2.37, -0.03, 1.24], ["O", 1.14, 0.01, 2.6], ["O", -2.23, 0.1, -1.84], ["O", 0.28, 1.53, -2.64], ["O", 0.29, -1.51, -2.7], ["O", -2.83, -0.01, 1.31], ["Ga", 2.1, -1.55, -1.92], ["Ga", 2.13, 1.56, -1.9], ["O", -1.08, 1.47, 2.99], ["O", 1.7, -3.01, -0.72], ["Ga", -0.89, 3.0, 1.65]], "0, not settled": [["O", 1.35, 0.59, -0.48], ["Ga", -1.07, -0.34, -1.62], ["Ga", -0.86, 1.22, 1.46], ["Ga", -0.79, -1.71, 1.36], ["Ga", 2.34, 1.13, 1.03], ["O", 1.06, 1.24, 2.33], ["O", -0.52, 2.8, 0.28], ["O", 1.87, -1.97, -0.96], ["O", 0.32, -0.36, -2.95], ["Ga", 2.12, -0.43, -2.09], ["O", 1.04, -1.83, 2.18], ["O", -2.08, 1.22, -1.91], ["Ga", 2.33, -1.86, 0.81], ["O", -1.07, -0.33, 2.91], ["Ga", -1.02, 2.67, -1.47], ["O", -2.83, 1.21, 1.14]], "-2, not settled": [["Ga", -0.8, 0.01, -1.78], ["Ga", -0.66, -1.51, 1.16], ["Ga", -0.69, 1.55, 1.09], ["Ga", 2.25, -1.43, 0.52], ["Ga", 2.34, 1.49, 0.54], ["O", -0.92, -0.02, 2.72], ["O", 1.23, 1.61, 2.03], ["O", 2.07, 1.54, -1.29], ["O", 1.23, -1.6, 2.08], ["O", 2.07, -1.54, -1.32], ["O", -2.64, -1.52, 0.81], ["O", -0.33, -3.14, 0.02], ["O", -2.67, 1.57, 0.82], ["O", -0.41, 3.18, -0.02], ["O", -1.89, -1.5, -2.13], ["O", -1.89, 1.52, -2.14]]}}}, "notes": {"on all the methods": ["Charges from +5 to −3 were calculated, in a supercell of 80 atoms whose images lie 9.5 Å apart. There, at one mean-value k-point, away from Γ, VASP relaxed 185 defect structures with PBEsol, and then, with r²SCAN, the best at each charge that the defect held. A relaxation stops, often at its first step in the second functional, once it is predicted to gain under 4 meV more in the first or 8 meV in the second (16 after its first step), and that gain is counted. One that runs out of steps may have up to 50 meV left. The size correction (after Kumagai and Oba) uses a static permittivity of 10.1 to 12.5 by axis. Each of three sites of O had its own search through the charges. The numbers here are for the site O1, on which the defect costs least in PBEsol at a charge of −3.", "The levels on the other sites are only for information, and are from r²SCAN's energies, counted from HSE06's valence-band top. On O3 it costs 0.48 eV more in mid-gap, and has (+5/+3) at 2.26 eV; (+3/+2) at 3.14 eV; (+2/0) at 3.33 eV; (0/−1) at 3.93 eV. On O2 it costs 1.68 eV more in mid-gap, and has (+3/+2) at 2.89 eV; (+2/+1) at 3.30 eV; (+1/−1) at 4.08 eV.", "Only the nearest neighbours are listed, so longer bonds may be left out.", "An element's sites are numbered in the order in which the structure lists them.", "Every value leaves out spin–orbit coupling, which in r²SCAN hardly changes the host's gap.", "The host was relaxed with its symmetry kept. On a coarser k-mesh that both codes took, VASP's gap with the supercell's PAW files differs from our DFT code's in HSE06 by −0.022 eV (−0.5%), and in DD-RSH-CAM by −0.020 eV (−0.4%).", "DD-RSH-CAM's share of exact exchange comes from the electronic permittivity in r²SCAN, and wasn't made self-consistent. Fitted to the screening in the random-phase approximation on r²SCAN's bands, its inverse range is 1.48 Å⁻¹.", "The search can miss a lower structure. In the quickest 59 settled defects of a random sample, twelve further random starting structures at each charge that they held lowered the least energy at some Fermi level by over 0.1 eV in 8, in r²SCAN's first supercell, and by up to 1.3 eV (26% of that gap). This record's search had no such random structures.", "To scale any error here, 0.1 eV is 2.4% of this crystal's gap in HSE06. The tests and other runs of ours that the methods' notes cite mostly used earlier builds of the programs."], "on r²SCAN": ["The band edges are HSE06's, by our DFT code, 4.2 eV apart, with the top placed by VASP. Aligned by the mean electrostatic potential, HSE06's valence-band top lies 0.86 eV below r²SCAN's, and its conduction-band bottom 0.34 eV above r²SCAN's, whose gap is 3.00 eV with the supercell's settings. Unless it is said below, a deep level stays put while those edges move, so its depth changes by that edge's shift.", "The defect's levels aren't settled, since at a charge of +3 a rearrangement reached the far half of the cell. Started from the same rearrangement, the perfect supercell gains nothing that matters in PBEsol, so the rearrangement is the defect's own, and reaches too far for this cell.", "The study goes on without counting those runs of the defect, so none of the numbers below is settled. It takes more than one electron at once (negative U), and there the charge −1 lies 0.11 eV higher.", "At a charge of −2, with one unpaired electron and 44% of the atoms' spin on one B, it has 3 Ga at 1.95 to 2.02 Å, where O had 3 Ga at 1.83 to 1.94 Å, and lies 0.4 Å off the site. At a charge of 0, with one unpaired electron and 49% of the atoms' spin on one B and one Ga, it has 1 O at 1.55 Å and 2 Ga at 1.97 to 2.09 Å, where O had 3 Ga at 1.83 to 1.94 Å (of which 1 Ga is now 2.32 Å away), and lies 0.7 Å off the site, and one O atom has moved 0.9 Å towards the defect's site. At a charge of +1, it has 2 O at 1.55 to 1.59 Å and 1 Ga at 2.05 Å, where O had 3 Ga at 1.83 to 1.94 Å (of which 2 Ga are now 2.08 to 3.82 Å away), and lies 1.7 Å off the site. At a charge of +2, with one unpaired electron and 45% of the atoms' spin on one B and one Ga, it has 3 O at 1.44 to 1.53 Å, where O had 3 Ga at 1.83 to 1.94 Å (of which 3 Ga are now 2.11 to 3.72 Å away), and lies 2.1 Å off the site, and 2 Ga atoms have moved 0.7 Å off their sites. At a charge of +3, it has 3 O at 1.47 to 1.53 Å, where O had 3 Ga at 1.83 to 1.94 Å (of which 3 Ga are now 2.29 to 3.81 Å away), and lies 1.8 Å off the site, and one O atom has moved 0.8 Å towards the defect's site.", "Where the energy is below zero, the defect would form until it had moved the Fermi level.", "Its luminescence isn't settled, since its levels aren't, so these numbers are only for information. Of that relaxation, 0.36 eV is the correction for the cell's size, mostly for the ions' polarisation beyond it. The motion and its forces are only those within the cell. An atom moves by 1.5 Å or more, even to the nearest copy of the final structure. By the forces that set off that motion, the phonons' mean energy is 61 meV, and so the Huang–Rhys factor is 22. That makes the band 0.68 eV wide at half its height in the cold, and 0.74 eV at 300 K. The two states' parabolas cross 0.81 eV up, which is the classical barrier to capture without light. Any error in HSE06's gap passes into these energies.", "At a charge of +5 and +3 at least one starting structure didn't settle, or moved atoms too far out for this cell, and is left out. That near the conduction-band bottom, and at so high a charge, (0/−2) may not lie in the gap at all, given the error of the correction for the cell's size. At a charge of +5 the correction for the cell's size is 3.2 eV. It takes the charge as a point, and hasn't been tested here at so high a charge, so what rests on that state is less sure than usual. (0/−2) lies inside r²SCAN's own conduction band, and is in the gap only if it really stays put while that edge moves to HSE06's.", "These further numbers aren't settled. Another state at a charge of +3 isn't counted, since a rearrangement reached the far half of the cell. If it is counted, then by r²SCAN's own states, at +5, +4, +3, +2, +1, 0, −1, −2 and −3, (+5/+3) lies 1.97 eV below the conduction-band bottom, and (+3/0) lies 0.45 eV below the conduction-band bottom.", "The chemical potentials rest on energies at 0 K in r²SCAN, by our DFT code, of the elements, the host and any competing phases, each relaxed within its symmetry and searched for lower magnetic states in small cells. Those phases were picked from lists of known and predicted crystals by earlier calculations and learned potentials' estimates, so one may have been missed. Unmeasured cells that seem to be only the host with a little of the guest weren't counted.", "The potentials depend on a compound of which our lists have no measured structure. If it isn't really so stable, the defect would usually cost less.", "At a charge of +2 it has moved so far that it is really an interstitial beside a vacancy."], "on HSE06": ["The defect's levels aren't settled, since at a charge of +3 a rearrangement reached the far half of the cell. Started from the same rearrangement, the perfect supercell gains nothing that matters in PBEsol, so the rearrangement is the defect's own, and reaches too far for this cell. The study goes on without counting those runs of the defect, so none of the numbers below is settled.", "Our DFT code then relaxed the perfect cell and eleven of the defect's structures in HSE06, on the same lattice. The perfect cell's atoms moved by up to 0.02 Å, which gained 0.04 eV, and the defect's structures were given the same moves beforehand. The valence-band top and the gap of 4.21 eV are HSE06's by our DFT code for the crystal's own cell, whose atoms were relaxed likewise, but on a k-mesh and with its symmetry kept. That widened the gap by 0.01 eV.", "At each structure's end our DFT code searched for a lower electronic state, with the net spin free. The atoms were held in that search, so it can miss a state that is lower only once they have moved. For the states that count it found none more than 0.03 eV lower.", "It takes more than one electron at once, but there the charge +2 lies 0.06 eV higher, so near that a negative U isn't shown. (+1/0) lies 3.93 eV above the valence-band top and 0.28 eV below the conduction-band bottom. (0/−1) lies 4.18 eV above the valence-band top and 0.02 eV below the conduction-band bottom.", "At a charge of −1, it has 1 O at 1.59 Å and 3 Ga at 1.96 to 2.11 Å, where O had 3 Ga at 1.83 to 1.94 Å, and lies 0.7 Å off the site, and one O atom has moved 0.9 Å towards the defect's site. At a charge of 0, with one unpaired electron and 48% of the atoms' spin on one B and one Ga, it has 1 O at 1.48 Å and 2 Ga at 1.97 to 2.10 Å, where O had 3 Ga at 1.83 to 1.94 Å (of which 1 Ga is now 2.35 Å away), and lies 0.7 Å off the site, and one O atom has moved 1.0 Å towards the defect's site. At a charge of +1, it has 2 O at 1.54 Å and 1 Ga at 2.06 Å, where O had 3 Ga at 1.83 to 1.94 Å (of which 2 Ga are now 2.10 to 3.86 Å away), and lies 1.7 Å off the site. At a charge of +3, it has 3 O at 1.46 to 1.50 Å, where O had 3 Ga at 1.83 to 1.94 Å (of which 3 Ga are now 2.28 to 3.86 Å away), and lies 1.8 Å off the site, and one O atom has moved 0.9 Å towards the defect's site. At a charge of +5, it has 4 O at 1.47 to 1.55 Å, where O had 3 Ga at 1.83 to 1.94 Å (of which 3 Ga are now 3.30 to 5.60 Å away), and lies 3.4 Å off the site, and one Ga atom has moved 1.2 Å away from the defect's site.", "The defect's own relaxation in HSE06 gained 0.12 eV at +5, 0.11 eV at +4, 0.10 eV at +3, 0.10 eV at +2, 0.09 eV at +1, 0.08 eV at 0, 0.07 eV at −1, 0.03 eV at −2 and 0.04 eV at −3.", "Its luminescence isn't settled, since its levels aren't, so these numbers are only for information. Of that relaxation, 0.50 eV is the correction for the cell's size, mostly for the ions' polarisation beyond it. The motion and its forces are only those within the cell. An atom moves by 1.5 Å or more, even to the nearest copy of the final structure. By the forces that set off that motion, the phonons' mean energy is 82 meV, and so the Huang–Rhys factor is 15. That makes the band 0.76 eV wide at half its height in the cold, and 0.79 eV at 300 K. The two states' parabolas cross 1.0 eV up, which is the classical barrier to capture without light. Any error in HSE06's gap passes into these energies. That isn't among the levels above, since the state at a charge of +2 misses being stable by 0.06 eV where it comes nearest. In that state, with one unpaired electron and 51% of the atoms' spin on two Ga and one B, it has 3 O at 1.46 to 1.51 Å, where O had 3 Ga at 1.83 to 1.94 Å (of which 3 Ga are now 2.11 to 3.73 Å away), and lies 2.1 Å off the site.", "At a charge of +5 and +3 at least one starting structure didn't settle, or moved atoms too far out for this cell, and is left out. At a charge of +5 the correction for the cell's size is 3.2 eV. It takes the charge as a point, and hasn't been tested here at so high a charge, so what rests on that state is less sure than usual.", "These further numbers aren't settled. Another state at a charge of +3 isn't counted, since a rearrangement reached the far half of the cell before the hybrid's own relaxation. If it is counted, then by HSE06's own states, at +5, +4, +3, +2, +1, 0, −1, −2 and −3, (+5/+3) lies 1.78 eV below the conduction-band bottom, and (+3/+1) lies 0.39 eV below the conduction-band bottom.", "At a charge of +5 it has moved so far that it is really an interstitial beside a vacancy."], "on DD-RSH-CAM": ["The defect's levels aren't settled, since at a charge of +3 a rearrangement reached the far half of the cell. Started from the same rearrangement, the perfect supercell gains nothing that matters in PBEsol, so the rearrangement is the defect's own, and reaches too far for this cell. The study goes on without counting those runs of the defect, so none of the numbers below is settled.", "Our DFT code then relaxed the perfect cell and eleven of the defect's structures in DD-RSH-CAM, on the same lattice. The perfect cell's atoms moved by up to 0.06 Å, which gained 0.19 eV, and the defect's structures were given the same moves beforehand. The valence-band top and the gap of 5.72 eV are DD-RSH-CAM's by our DFT code for the crystal's own cell, whose atoms were relaxed likewise, but on a k-mesh and with its symmetry kept. That widened the gap by 0.04 eV. DD-RSH-CAM's share of exact exchange falls from 100% at short range to 26% at long range, which is the inverse of the crystal's electronic permittivity, and is half way between at 0.3 Å.", "At each structure's end our DFT code searched for a lower electronic state, with the net spin free. The atoms were held in that search, so it can miss a state that is lower only once they have moved. For the states that count it found none more than 0.03 eV lower.", "It takes more than one electron at once, but there the charge +2 lies 0.08 eV higher, so near that a negative U isn't shown. (+1/0) lies 5.00 eV above the valence-band top and 0.72 eV below the conduction-band bottom. (0/−2) lies 5.27 eV above the valence-band top and 0.45 eV below the conduction-band bottom.", "That puts (+5/+3) 1.68 eV, (+3/+2) 0.76 eV, (+2/+1) 0.72 eV, (+1/0) 0.45 eV and (0/−2) 0.08 eV below HSE06's conduction-band bottom.", "At a charge of −3, it has 5 Ga at 2.01 to 2.38 Å, where O had 3 Ga at 1.83 to 1.93 Å, and lies 0.7 Å off the site. At a charge of −2, with one unpaired electron and 42% of the atoms' spin on one B, it has 3 Ga at 1.97 to 2.04 Å, where O had 3 Ga at 1.83 to 1.93 Å, and lies 0.4 Å off the site. At a charge of 0, with one unpaired electron and 50% of the atoms' spin on one B and one Ga, it has 1 O at 1.47 Å and 2 Ga at 1.99 to 2.13 Å, where O had 3 Ga at 1.83 to 1.93 Å (of which 1 Ga is now 2.42 Å away), and lies 0.8 Å off the site, and one O atom has moved 1.0 Å towards the defect's site. At a charge of +1, it has 2 O at 1.52 Å and 1 Ga at 2.09 Å, where O had 3 Ga at 1.83 to 1.93 Å (of which 2 Ga are now 2.13 to 3.89 Å away), and lies 1.8 Å off the site. At a charge of +3, it has 3 O at 1.44 to 1.50 Å, where O had 3 Ga at 1.83 to 1.93 Å (of which 3 Ga are now 2.31 to 3.89 Å away), and lies 1.8 Å off the site, and one O atom has moved 0.9 Å towards the defect's site.", "The defect's own relaxation in DD-RSH-CAM gained 0.46 eV at +5, 0.35 eV at +4, 0.33 eV at +3, 0.38 eV at +2, 0.26 eV at +1, 0.27 eV at 0, 0.21 eV at −1, 0.09 eV at −2 and 0.11 eV at −3.", "Its luminescence isn't settled, since its levels aren't, so these numbers are only for information. Of that relaxation, 0.53 eV is the correction for the cell's size, mostly for the ions' polarisation beyond it. The motion and its forces are only those within the cell. An atom moves by 1.5 Å or more, even to the nearest copy of the final structure. By the forces that set off that motion, the phonons' mean energy is 86 meV, and so the Huang–Rhys factor is 15. That makes the band 0.78 eV wide at half its height in the cold, and 0.81 eV at 300 K. The two states' parabolas cross 2.4 eV up, which is the classical barrier to capture without light. Any error in DD-RSH-CAM's gap passes into these energies. That isn't among the levels above, since the state at a charge of +2 misses being stable by 0.08 eV where it comes nearest. In that state, with one unpaired electron and 51% of the atoms' spin on two Ga and one B, it has 3 O at 1.47 Å, where O had 3 Ga at 1.83 to 1.93 Å (of which 3 Ga are now 2.14 to 3.76 Å away), and lies 2.1 Å off the site.", "At a charge of +5 and +3 at least one starting structure didn't settle, or moved atoms too far out for this cell, and is left out. That near the conduction-band bottom, and at so high a charge, (−2/−3) may not lie in the gap at all, given the error of the correction for the cell's size. At a charge of +5 the correction for the cell's size is 3.3 eV. It takes the charge as a point, and hasn't been tested here at so high a charge, so what rests on that state is less sure than usual.", "These further numbers aren't settled. Another state at a charge of +3 isn't counted, since a rearrangement reached the far half of the cell before the hybrid's own relaxation. If it is counted, then by DD-RSH-CAM's own states, at +5, +4, +3, +2, +1, 0, −1, −2 and −3, (+5/+3) lies 2.13 eV below the conduction-band bottom, and (+3/+1) lies 0.73 eV below the conduction-band bottom."]}, "run_times": ["HSE06 single point, with a search for lower states, in our DFT code, 2 runs (80 atoms): 13 to 18 s each on one H100.", "HSE06 relaxation, with a search for lower states, in our DFT code, 9 runs (80 atoms): 15 to 23 s each on one H100.", "HSE06 band edges of the host in our DFT code (10 atoms): 18 s on 16 vCPUs (AMD EPYC).", "HSE06 relaxation of the host's own cell in our DFT code (10 atoms): 97 s on 8 vCPUs (Intel Xeon).", "HSE06 band edges of the host in our DFT code (10 atoms): 29 s on 8 vCPUs (AMD EPYC).", "HSE06 relaxation, with a search for lower states, in our DFT code, 3 runs (80 atoms): 19 to 28 s each on one H200.", "DD-RSH-CAM single point, with a search for lower states, in our DFT code, 2 runs (80 atoms): 22 to 28 s each on one H100.", "DD-RSH-CAM relaxation, with a search for lower states, in our DFT code, 3 runs (80 atoms): 19 to 28 s each on one H200.", "DD-RSH-CAM band edges of the host in our DFT code (10 atoms): 24 s on 16 vCPUs (AMD EPYC).", "DD-RSH-CAM relaxation of the host's own cell in our DFT code (10 atoms): 240 s on 8 vCPUs (Intel Xeon).", "DD-RSH-CAM band edges of the host in our DFT code (10 atoms): 210 s on 8 vCPUs (Intel Xeon).", "DD-RSH-CAM relaxation, with a search for lower states, in our DFT code, 10 runs (80 atoms): 19 to 47 s each on one H100.", "HSE06 relaxation, with a search for lower states, in our DFT code (80 atoms): 1,608 s on 8 vCPUs (Intel Xeon)."]}